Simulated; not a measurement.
{"formula": "Pr3Ga3Ge2O10S3", "space_group": "P-62c", "property": "relaxed structure and ground state", "method": {"name": "PBEsol", "program": "our DFT code", "in_general": "The crystal is relaxed with density functional theory in our DFT code, a plane-wave PAW code, using PBEsol, a GGA functional, with spin. DFT starts from a learned potential's guess (PET-MAD or PET-OMat) where that lies near the starting structure, and from the starting structure too where the guess goes far. A few collinear magnetic orders are tried wherever a moment survives, and the relaxation keeps the starting symmetry unless such an order lowers it. All this is at 0 K, for perfectly ordered crystals, without zero-point energy, spin–orbit coupling, a Hubbard U or long-range dispersion forces.", "caveats": ["Holding 4f in the core can leave false steps in formation energy against La and Lu, which keep it in the valence. We haven't measured them in PBEsol. A frozen 4f shell overstates the lanthanides' contraction. In our r²SCAN tests against measured cells, insulators' volumes were typically 2% too large with Pr or Nd and 1 to 2% too small with Dy to Tm, against 0.5% too large with Y, La or Lu.", "Pr's filled 4f level can really lie above the anions' bands, and narrow the gap greatly. Pr₂O₃'s measured optical gap is 3.9 eV (quoted by Boust et al., arXiv:2110.00400), while in our test HSE06 gave 5.3 with that shell frozen.", "The starting structure is from Yan et al., Dalton Transactions, 2025, doi:10.1039/d5dt01100k, with one misprinted coordinate corrected.", "Our PAW files hold the 4f electrons of Pr in the core, as those of a trivalent ion, so its 4f moments and levels are left out unless a method treats that shell by name."]}, "notes": ["Pr is calculated as trivalent, with its 4f electrons held in the core, so their moment and levels are left out. Its PAW file is pslibrary's, regenerated by Quantum ESPRESSO 7.5's atomic code with an added f projector that was set by agreement with VASP."], "values": {"volume_Å3_per_atom": 15.39, "density_g_per_cm3": 5.31, "formation_energy_eV_per_atom": -2.159, "band_gap_eV": 3.07, "magnetic_order_without_4f_moments": "none"}, "structure": {"cell": {"a": 10.06, "c": 7.374}, "sites": [["Pr", "6h", 0.033, 0.3862, 0.25], ["Ga", "6g", 0.8091, 0, 0], ["Ge", "4f", "1/3", "2/3", 0.0051], ["O", "2c", "1/3", "2/3", 0.25], ["O", "6g", 0.1787, 0, 0], ["O", "12i", 0.1587, 0.5024, 0.5379], ["S", "6h", 0.0209, 0.6909, 0.25]], "relaxed_in": "PBEsol", "starting_structure": "a measured one, from a paper's table", "before_relaxation": {"space_group": "P-62c", "cell": {"a": 10.092, "c": 7.425}, "sites": [["Pr", "6h", 0.0239, 0.3814, 0.25], ["Ga", "6g", 0.8094, 0, 0], ["Ge", "4f", "1/3", "2/3", 0.0114], ["O", "2c", "1/3", "2/3", 0.25], ["O", "6g", 0.1764, 0, 0], ["O", "12i", 0.16, 0.5033, 0.5342], ["S", "6h", 0.0163, 0.6903, 0.25]]}}, "notes_on_the_results": {"notes": ["Relaxed Pr₃Ga₃Ge₂O₁₀S₃: space group P-62c, 42 atoms in the primitive cell, 15.39 Å³ per atom, 5.31 g/cm³", "Neighbours: Pr has 7 O at 2.35 to 2.93 Å and 2 S at 3.10 and 3.13 Å [1 more S at 3.89 Å]. Ga has 2 O at 1.86 Å (113° apart) and 2 S at 2.26 Å [GaO₂S₂ tetrahedron, angles 104 to 113°]. Ge has 4 O (3 at 1.74 and 1 at 1.81 Å) [GeO₄, with angles of 101 and 117°]. O1 has 2 Ge at 1.81 Å (180° apart) and 3 Pr at 2.93 Å. O2 has 2 Ga at 1.86 Å (127° apart) and 2 Pr at 2.68 Å. O3 has 1 Ge at 1.74 Å and 2 Pr at 2.35 and 2.45 Å. S has 2 Ga at 2.26 Å (109° apart) and 2 Pr at 3.10 and 3.13 Å. The shortest Ga–Ga distance is 3.33 Å, Pr–Ge 3.44 Å, Pr–Ga 3.59 Å, Ge–Ge 3.61 Å and Pr–Pr 3.73 Å.", "Formation energy: −2.159 eV per atom, from double hcp Pr (space group P6_3/mmc), α-Ga (space group Cmce), Ge (space group Fd-3m), O₂ molecules and orthorhombic S₈ (space group Fddd).", "Holding 4f in the core can leave false steps in formation energy against La and Lu, which keep it in the valence. We haven't measured them in PBEsol. A frozen 4f shell overstates the lanthanides' contraction. In our r²SCAN tests against measured cells, insulators' volumes were typically 2% too large with Pr or Nd and 1 to 2% too small with Dy to Tm, against 0.5% too large with Y, La or Lu. Pr's filled 4f level can really lie above the anions' bands, and narrow the gap greatly. Pr₂O₃'s measured optical gap is 3.9 eV (quoted by Boust et al., arXiv:2110.00400), while in our test HSE06 gave 5.3 with that shell frozen.", "Magnetism: no moments survive from a start with parallel spins. Pr's 4f moment is left out, since its 4f electrons are held in the core.", "Band gap (PBEsol): 3.07 eV. Whether it is direct is left open, since the calculated cell is nearly 2 copies of a smaller one, whose bands it folds together."]}, "run_times": {"this_calculation": ["The learned potential PET-OMat, first guess at the structure, which DFT may not use (42 atoms): 14 s on 4 vCPUs (AMD EPYC).", "Our DFT code, PBEsol single point, 2 runs (42 atoms): 57 s (80 k-points) and 82 s (3×3×3 k-mesh, spin-polarised) on 4 vCPUs (AMD EPYC).", "Our DFT code, PBEsol relaxation (42 atoms, 3×3×3 k-mesh, 7 steps): 60 s on 16 vCPUs (AMD EPYC).", "Our DFT code, PBEsol single point with band energies, 2 runs (42 atoms, 3×3×3 k-mesh): 36 s (bands at 12 k-points) and 60 s (bands at 24 k-points) on 16 vCPUs (Intel Xeon).", "Together these used 52 vCPU-minutes."]}}